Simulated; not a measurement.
{"formula": "Mg2SiS4", "space_group": "Pnma", "property": "surface energy and band edges", "of": {"face": "(1 2 1)", "termination": "S, with 2 S at 0.52 Å beneath it as cut"}, "method": {"name": "r²SCAN on a slab, with HSE06 for the band edges that are marked so", "program": "dft", "known_error": "In our tests on ten faces, ionisation energies were on average 0.4 eV off in HSE06 and 0.8 in r²SCAN, and up to 1.1 and 1.7 too low (MgO), and seven faces' affinities 0.3 and 0.4 eV off on average, and up to 0.9 and 1.2; the surface energy is untested."}, "notes": ["The band edges are the crystal's own, and leave out the face's states in the gap.", "The cut isn't flat, but goes round some atoms.", "The cut breaks 10.9 Mg–S (2.56 to 2.63 Å) and 1.1 Si–S (2.14 Å) bonds per nm², for the two new faces together.", "The slab is bare and stoichiometric. A learned potential (PET-OMat) chose its cut and starting positions, from which r²SCAN relaxed it, with its middle held. A reconstruction may have been missed.", "The remaining notes are on the crystal's structure and ground state.", "The gap in r²SCAN is typically 20 to 30% too narrow, by our tests."], "structure": {"cell": {"a": 12.722, "b": 7.434, "c": 5.926}, "sites": [["Mg", "4a", 0, 0, 0], ["Mg", "4c", 0.2312, 0.25, 0.4927], ["Si", "4c", 0.4105, 0.25, 0.9059], ["S", "4c", 0.065, 0.25, 0.739], ["S", "4c", 0.4078, 0.25, 0.2611], ["S", "8d", 0.1661, 0.5242, 0.2533]], "relaxed_in": "r²SCAN", "starting_structure": "a calculated one from the Materials Project", "slab": {"atoms": 168, "thickness_A": 18.3, "surface_cell": {"a": 13.99, "b": 14.03, "gamma": 69.0}}}, "values": {"surface_energy_J_per_m2": 0.56, "ionisation_energy_eV": 6.84, "electron_affinity_eV": 3.39, "ionisation_energy_hse06_eV": 7.26, "electron_affinity_hse06_eV": 3.23, "gap_at_face_eV": 2.67, "filled_surface_states_above_valence_top_eV": 0.46, "empty_surface_states_below_conduction_bottom_eV": 0.32, "tensile_surface_stress_averaged_over_directions_N_per_m": 0.6, "outer_atoms_move_out_from_slab_middle_A": {"S": -0.11}}, "ground_state": {"method": "r²SCAN", "program": "dft", "energy_above_hull_meV_per_atom": 0, "magnetic_order": "none"}, "run_times": {"this_property": ["The learned potential PET-OMat, first guess at the structure, which DFT may not use (28 atoms): 11 s on 4 vCPUs (AMD EPYC).", "The learned potential PET-OMat, screening and relaxations of candidate slabs, 3 runs (at most 128 atoms): from 95 s (1 face) to 12 min (13 faces) on 16 vCPUs (AMD EPYC), summing to 19 min.", "r²SCAN relaxation in a fixed cell, 3 runs (cell with vacuum, 5 steps): from 25 s (28 atoms, 9 k-points) to 81 s (112 atoms, 4 k-points) on 16 vCPUs (AMD EPYC), summing to 2.5 min.", "r²SCAN single point, 4 runs (28 atoms): from 16 s (24 k-points) to 31 s (12 k-points, cell with vacuum) on 4 vCPUs (AMD EPYC), summing to 85 s.", "r²SCAN single point, 2 runs (cell with vacuum): 52 s (84 atoms, 6 k-points) and 72 s (112 atoms, 4 k-points) on 16 vCPUs (AMD EPYC).", "r²SCAN relaxation in a fixed cell, 3 runs (cell with vacuum): from 25 s (56 atoms, 9 k-points, 6 steps) to 2.0 min (168 atoms, 4 k-points, 5 steps) on 16 vCPUs (AMD EPYC), summing to 3.5 min.", "r²SCAN single point, 5 runs (cell with vacuum): from 19 s (84 atoms, 2 k-points) to 85 s (168 atoms, 4 k-points) on 16 vCPUs (AMD EPYC), summing to 3.5 min.", "r²SCAN single point (28 atoms, 6 k-points, cell with vacuum): 18 s on 4 vCPUs (AMD EPYC).", "r²SCAN single point with band energies, 3 runs (cell with vacuum): from 63 s (56 atoms, 12 k-points, bands at 22 k-points) to 4.9 min (168 atoms, 4 k-points, bands at 14 k-points) on 16 vCPUs (AMD EPYC), summing to 9.9 min.", "HSE06 single point (28 atoms, 18 k-points): 30 s on 32 vCPUs (AMD EPYC).", "r²SCAN single point with band energies (28 atoms, 18 k-points, bands at 1 k-point): 12 s on 4 vCPUs (AMD EPYC).", "HSE06 single point, 3 runs (cell with vacuum): from 40 s (28 atoms, 6 k-points) to 2.0 min (84 atoms, 2 k-points) on 16 vCPUs (AMD EPYC), summing to 4.4 min.", "Together these used 12 vCPU-hours.", "These runs were for 3 cuts of its faces together."]}}